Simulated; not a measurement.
{"formula": "ZnGa2O4", "space_group": "Fd-3m", "property": "an insulator's gap by self-consistent GW, with excitons in the screening", "method": {"name": "QSGW with the vertex, starting from the crystal as relaxed in r²SCAN", "program": "VASP 6.6.1; our DFT code", "as_run": ["QSGW with the vertex, by VASP on top of our DFT code's G₀W₀, on the structure that r²SCAN relaxed in our DFT code, without spin–orbit coupling or phonons. Starting from HSE06, the levels and orbitals are iterated in both G and the screening, first plainly and then with the attraction between electrons and holes in the screening."], "by_quantity": ["band gap, least direct gap: QSGW with the vertex"], "in_general": "Quasiparticle self-consistent GW, with a vertex that adds the attraction between electrons and holes to its screening, and so removes most of plain QSGW's excess. A like method missed measured gaps by 0.3 eV on average over 101 crystals (Großmann and colleagues, 2025). Spin–orbit coupling and phonons, which both narrow gaps, are left out. Our DFT code calculates the first step and VASP the further cycles. Our own scripts extrapolate the first step in plane waves and k-points, add the cycles' change, corrected for their coarse mesh, and interpolate onto denser bands.", "caveats": ["The vertex's step is from 8 k-points, with 62 filled bands and 20 empty ones. The numerical error is about ±0.31 eV, its largest part from the vertex's bands and cycles."]}, "notes": ["QSGW with the vertex, by VASP on top of our DFT code's G₀W₀, on the structure that r²SCAN relaxed in our DFT code, without spin–orbit coupling or phonons. Starting from HSE06, the levels and orbitals are iterated in both G and the screening, first plainly and then with the attraction between electrons and holes in the screening.", "The attraction between electrons and holes makes the electrons screen more strongly, and that is what narrows the gap."], "values": {"band_gap_by_QSGW_with_the_vertex_in_eV": 5.95, "least_direct_gap_by_QSGW_with_the_vertex_in_eV": 6.16}, "structure": {"origin_choice": 2, "cell": {"a": 8.328}, "sites": [["Zn", "8a", 0.125, 0.125, 0.125], ["Ga", "16d", 0.5, 0.5, 0.5], ["O", "32e", 0.2616, 0.2616, 0.2616]], "relaxed_in": "r²SCAN", "starting_structure": "a calculated one from the Materials Project"}, "notes_on_the_results": {"notes": ["Band gap by QSGW with the vertex: 5.95 eV, indirect, from a point near k = (0.57, 0.57, 0) to Γ. The least direct gap is 6.16 eV, at Γ. Here k is in the reciprocal axes of the conventional cell.", "Between the two edge states HSE06 gives a gap of 4.41 eV, one step of GW from it gives 5.46, QSGW gives 6.36 and QSGW with the vertex gives 5.95."], "on_the_method": {"uncertainty_of_the_calculation": {"band gap": "0.31 eV"}}}, "run_times": {"this_calculation": ["Our DFT code, G₀W₀@HSE06 quasiparticle energies with their ground state, 2 runs (14 atoms, 390 bands, 100 eV screening cutoff): 80 s (16 k-points) and 2.0 min (3×3×3 k-mesh) on 4 vCPUs (Intel Xeon).", "Our DFT code, G₀W₀@r²SCAN quasiparticle energies with their ground state, 4 runs (14 atoms, 4 k-points): from 14 s (390 bands, 100 eV screening cutoff) to 3.7 min (1,461 bands, 260 eV screening cutoff) on 4 vCPUs (Intel Xeon), summing to 5.9 min.", "Our DFT code, r²SCAN single point with band energies (14 atoms, 4×4×4 k-mesh, bands at 4 k-points): 2 s on 4 vCPUs (Intel Xeon)."]}}